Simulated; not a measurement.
{"formula": "MgMnScS4", "space_group": "C2/c", "property": "band gap and magnetic moments under pressure", "method": {"name": "r²SCAN, from cells of slightly less and more volume with the shape and atoms relaxed, at 0 K", "program": "dft", "known_error": "In our tests of r²SCAN on nine mostly stiff crystals without moments, the gap's dE/d ln V was on average 1.0 eV from the measured one and its dE/dP 7 meV per GPa, though a soft crystal's error per GPa can be many times that, and those tests say nothing of a magnet's slopes."}, "notes": ["The remaining notes are on the crystal's structure and ground state.", "r²SCAN can choose the wrong magnetic order, or give one to a crystal that really has none."], "caution": "The crystal's structure or ground state is in some doubt; see the notes after the results.", "structure": {"cell": {"a": 10.226, "b": 10.247, "c": 7.491, "beta": 132.66}, "sites": [["Mg", "4e", 0, 0.3814, 0.25], ["Mn", "4c", 0.25, 0.25, 0], ["Sc", "4a", 0, 0, 0], ["S", "8f", 0.0131, 0.2482, 0.9916], ["S", "8f", 0.2349, 0.0164, 0.9706]], "relaxed_in": "r²SCAN", "starting_structure": "a calculated one from the Materials Project"}, "values": {"gap_slope_with_pressure_meV_per_GPa": -30.4, "gap_slope_with_log_volume_eV": 2.18, "least_direct_gap_slope_with_log_volume_eV": 2.0, "log_moment_slope_with_log_volume": 0.35, "hydrostatic_bulk_modulus_GPa": 71.9}, "ground_state": {"method": "r²SCAN", "program": "dft", "energy_above_hull_meV_per_atom": 48, "band_gap_eV": 0.54, "magnetic_order": "antiferromagnetic"}, "notes_on_the_results": {"notes": ["With 2% less and more volume (steps of 0.02 in ln V), and the shape and atoms relaxed, in the same magnetic order, the pressure changes by +1.50 and −1.38 GPa, which is a bulk modulus of 71.9 GPa. Each 1% of volume changes a by 0.33%, b by 0.29% and c by 0.32%, and the angles too.", "The r²SCAN gap changes by −44 meV when squeezed and by +43 meV when stretched, so dE/d ln V is 2.18 eV and dE/dP is −30.4 meV per GPa.", "The least direct gap changes by −41 meV when squeezed and by +39 meV when stretched, so its dE/d ln V is 2.00 eV and its dE/dP is −27.8 meV per GPa.", "The integral of the spin density's size, which is 0.64 μB per atom, changes by −0.71% when squeezed and by +0.69% when stretched, so d ln m/d ln V is 0.35.", "The remaining notes are on the crystal's structure and ground state.", "The crystal's relaxation began in space group Imma with 14 atoms in the primitive cell, and didn't keep that symmetry.", "Against the structure on which the magnetic orders were first compared, the lowest one's relaxation strains the crystal by up to 4.0% and shifts atoms by up to 0.11 Å.", "Without a U, the gap in r²SCAN of a compound with moments on an open d shell can be several times too narrow."]}, "run_times": {"this_property": ["r²SCAN relaxation in a fixed cell, 9 runs (28 atoms, 72 k-points, spin-polarised): from 85 s (2 steps) to 3.9 min (5 steps) on 16 vCPUs (AMD EPYC), summing to 19 min.", "r²SCAN single point, 3 runs (14 atoms, spin-polarised): from 19 s (128 k-points) to 32 s (5×5×5 k-mesh) on 16 vCPUs, summing to 75 s.", "r²SCAN single point with band energies, 3 runs (14 atoms, spin-polarised): from 26 s (128 k-points, bands at 39 k-points) to 27 s (5×5×5 k-mesh, bands at 40 k-points) on 16 vCPUs (AMD EPYC), summing to 79 s.", "Together these used 5.9 vCPU-hours."]}}